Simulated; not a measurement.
{"formula": "Ge", "space_group": "Fd-3m", "property": "point defect", "of": {"defect": "Si on Ge's site", "site": ["Ge", "8a", 0.125, 0.125, 0.125]}, "method": {"name": "r²SCAN supercell at one k-point, searched from several starting structures in PBEsol, corrected for its size, and set against HSE06's band edges", "program": "VASP 6.6.1, with our DFT code for the band edges and the permittivity, and pydefect 0.10.1 for the correction", "known_error": "This sort of defect wasn't checked systematically, but donors' levels deeper than 0.1 eV were 0.4 eV from measured ones on average, and anion vacancies' 0.6 eV; formation energies were 0.5 eV off for Schottky and Frenkel pairs, nearly all in halides, and a like calculation of neutral oxygen vacancies was 0.8 eV off."}, "notes": ["Charges from +2 to −2 were calculated, in a supercell of 68 atoms whose images lie 10.8 Å apart. There, at one mean-value k-point, away from Γ, VASP relaxed 14 defect structures with PBEsol, and then, with r²SCAN, the best at each charge that the defect held. A relaxation stops, often at its first step in the second functional, once it is predicted to gain under 4 meV more in the first or 8 meV in the second, and that gain is counted. One that runs out of steps may have up to 50 meV left. The size correction (after Kumagai and Oba) uses a static permittivity of 11.6. Of three sites it is on the one that is lowest at a charge of 0, by 0.03 and 0.05 eV in PBEsol. Its other charges were started only there, and on another site its levels may differ.", "Only the nearest neighbours are listed, so longer bonds may be left out."], "caution": "Some of these results are doubtful; see the notes after them.", "values": {"host_band_gap_eV": 1.42, "stable_charges": [0], "transition_levels": [], "formation_energy_with_fermi_level_at_valence_band_top_eV": {"0": 0.03}, "formation_energy_with_fermi_level_in_mid_gap_eV": 0.03, "growth_for_these_energies": {"favours_the_defect": "most", "chemical_potentials_from_elements_at_0_K_eV": {"Si": 0.0, "Ge": 0.0}, "in_equilibrium_with": ["the phases into which the crystal would decompose, in its place", "elemental Si"]}}, "structure": {"origin_choice": 2, "cell": {"a": 15.249}, "sites": [["Ge", "8a", 0.125, 0.125, 0.125], ["Ge", "32e", 0.2169, 0.2169, 0.2169], ["Ge", "96g", 0.0674, 0.0674, 0.3704]], "relaxed_in": "r²SCAN", "starting_structure": "a calculated one from the Materials Project"}, "ground_state": {"method": "r²SCAN", "program": "our DFT code", "energy_above_hull_meV_per_atom": 45, "magnetic_order": "none"}, "notes_on_the_results": {"notes": ["Aligned by the mean electrostatic potential, HSE06's valence-band top lies 0.13 eV below r²SCAN's, and its conduction-band bottom 0.21 eV above r²SCAN's, whose gap is 1.07 eV with the supercell's settings. Unless it is said below, a deep level stays put while those edges move, so its depth changes by that edge's shift.", "The defect is neutral at every Fermi level, with no level in the gap.", "At a charge of 0, it has 4 Ge at 2.39 Å, where Ge had 4 Ge at 2.43 Å.", "These energies put the crystal 45 meV per atom above its competing phases of other formulas, so it is taken as level with them, which narrows the chemical potentials' range or fixes them.", "The remaining notes are on the crystal's structure and ground state.", "Another structure of this formula, a measured one (COD 9011999) in space group Fd-3m too but with its atoms arranged differently, lies 44 meV per atom below the crystal.", "At its size, the gap in r²SCAN is typically 20 to 40% too narrow, by our tests, and can be under half the real one."]}, "run_times": {"this_property": ["Our DFT code, r²SCAN single point (34 atoms, 16 k-points): 17 s on 4 vCPUs (AMD EPYC).", "Our DFT code, HSE06 single point with band energies (34 atoms, 16 k-points, bands at 1 k-point): 1.9 min on 32 vCPUs (AMD EPYC).", "Our DFT code, r²SCAN single point with band energies (34 atoms, 3×3×3 k-mesh, bands at 4 k-points): 10 s on 16 vCPUs (AMD EPYC).", "Our DFT code, r²SCAN DFPT Γ-point phonons, permittivity and Born charges with their ground state (34 atoms, 3×3×3 k-mesh, 4×4×4 k-mesh for the density and further k-points of its own for the field's response): 4.8 min on 16 vCPUs (AMD EPYC).", "pydefect, finite-size charge corrections, 11 runs: 3 to 4 s each on 4 vCPUs (AMD EPYC), summing to 36 s.", "Its runs, timed or not, include those on the perfect crystal, and any on an element, but not those behind its hull of competing phases."]}}